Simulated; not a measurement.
{"formula": "Ca3Y5", "space_group": "P4/mmm", "property": "optical response and colour of a metal", "method": {"name": "r²SCAN", "program": "dft", "known_error": "In our tests on 21 metals, its reflectance near 633 nm missed the measured one by 4 percentage points in the median, but by 19 to 28 in copper, TiN and AuAl₂, and in an earlier test by 38 in VN."}, "notes": ["The spectrum is that of independent particles, without local fields or spin–orbit coupling. The free electrons' damping isn't calculated, but taken as 0.1 eV. The transitions between bands are smeared by 0.1 eV, and their lifetimes, which would smooth peaks and dips, are left out.", "A reflectance is a flat surface's at normal incidence, and the colour is that of its mirror reflection in daylight. They and ε are means over polarisations. The film is free-standing and has that mean ε, and the sunlight is AM1.5G. The sphere is far smaller than the wavelength, and a value for a range is a mean over photon energy.", "These are the figures of the magnetic order that is given, and can change much with that order. The plasma energy and colour can be far off if the moments are false.", "The lowest plasmon is taken as the first energy at which ε₁ rises through zero with an ε₂ under 2, or under 5 if that zero is sharp. The strongest peak of energy loss can lie far higher. Over 8 eV ε₁ often grazes zero, so the plasmon can be many eV wide, and another zero could have counted. Its energy hasn't been tested against measurement.", "The remaining notes are on the crystal's structure and ground state.", "r²SCAN can give a metal moments that are too large, or that the real one lacks, and can choose the wrong order."], "structure": {"cell": {"a": 3.726, "c": 21.231}, "sites": [["Ca", "1a", 0, 0, 0], ["Ca", "2h", 0.5, 0.5, 0.1431], ["Y", "1b", 0, 0, 0.5], ["Y", "2g", 0, 0, 0.2773], ["Y", "2h", 0.5, 0.5, 0.388]], "relaxed_in": "r²SCAN", "starting_structure": "a calculated one from the Alexandria database"}, "values": {"unscreened_plasma_energy_of_free_electrons_eV": 1.42, "least_unscreened_plasma_energy_over_polarisations_eV": 0.41, "polarisation_of_plasmon_and_onset": "across c", "lowest_plasmon_eV": 10.47, "interband_onset_eV": null, "reflectance_percent": {"450 nm": 50, "550 nm": 54, "633 nm": 58, "650 nm": 59}, "permittivity_at_633_nm": {"ε1": -6.1, "ε2": 12}, "interband_ε2": {"0.5 eV": 76, "0.75 eV": 39, "1 eV": 32, "1.25 eV": 26, "1.5 eV": 21, "2 eV": 12, "3 eV": 5.5, "5 eV": 3.2}, "plasmonic_quality_−ε1/ε2_at_633_nm": 0.51, "colour_CIELAB": {"L*": 79, "a*": 1, "b*": 5, "C*": 5}, "sunlight_absorbed_by_an_opaque_piece_percent": 42, "daylight_through_a_10_nm_film_percent": 40, "width_of_hyperbolic_range_eV": 0.0, "absorption_of_a_small_sphere_in_water_um2_per_um3": {"400 to 700 nm": 33, "700 to 1350 nm": 6.2}, "mean_interband_ε2_from_800_to_2500_nm": 37}, "ground_state": {"method": "r²SCAN", "program": "dft", "energy_above_hull_meV_per_atom": 44, "magnetic_order": "antiferromagnetic"}, "notes_on_the_results": {"notes": ["The free electrons' plasma energy is 1.42 eV (1.7 across c and 0.4 along c). The plasmon is given for light polarised across c, where the crystal conducts best. That polarisation's ε₁ first rises through zero at 0.15 eV, but with an ε₂ of 92 that is too damped to count as a plasmon. The lowest zero that is sharp, or has little loss, is the plasmon at 10.47 eV.", "Up to 8 eV, the mean ε₂ of the transitions between bands has local peaks of 77 at 0.5 eV and 3.7 at 6.2 eV. For light polarised across c, the ε₂ of the transitions between bands is already over 1 at 0.3 eV, the lowest energy that is looked at, so no onset is given. A clear window, in which it stays under 1 just above the plasmon, is looked for only where the plasmon lies under 5 eV.", "Between 0.5 and 5 eV, a small sphere of it in water absorbs with its most prominent peak at 4.10 eV, where its cross-section for each volume is 111 μm² per μm³ and ε is −2.2 + 2.9i for the polarisation that absorbs most. The sphere's plasmon needs ε₁ near −3.5 and a small ε₂.", "From 5.47 eV to 6.23 eV, ε₁ is negative for one polarisation and positive for another, and that is the widest of several such stretches. But to count as hyperbolic it has to be larger in size than ε₂ in both, and no such range is 0.05 eV wide. Within that stretch it comes nearest at 5.87 eV, where ε is 0.59 + 3.1i across c and −0.62 + 3.2i along c."]}, "run_times": {"this_property": ["r²SCAN single point with independent-particle optics (8 atoms, 507 k-points, 162 bands, k·p interpolation between the k-points, spin-polarised): 1.8 min on 16 vCPUs (AMD EPYC)."]}}